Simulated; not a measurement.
{"formula": "RuPt2Au", "space_group": "R-3m", "property": "Mössbauer parameters", "of": {"nucleus": "99Ru"}, "method": {"name": "r²SCAN", "program": "dft", "known_error": "In our tests its isomer shifts missed 11 measured ones by 0.06 mm/s on average, of a range of 1.9."}, "notes": ["The parameters are for atoms at rest. Velocities are for the γ ray of 89.4 keV. The coupling is eQVzz, for the excited level's tabulated quadrupole moment Q of +231 mb (Stone, IAEA, INDC(NDS)-0833, 2021).", "The isomer shift is against Ru metal, from the density at the nucleus by a straight line that is fitted to the measured shifts of 11 sites. Four of those are complex ions, which we calculated in salts of our own choice. We haven't compared this nucleus's calculated couplings with measured ones.", "Spin–orbit coupling is left out, which can move the gradients at and beside Pt and Au. In our tests it moved some heavy elements' by next to nothing, and Bi's in Bi₂Se₃ by over half."], "values": {"sites": {"Ru": {"isomer_shift_mm_per_s": -0.25, "quadrupole_coupling_mm_per_s": 0.07, "Vzz_1e21_V_per_m2": 0.96, "asymmetry": 0, "Vzz_axis": "along c"}}}, "structure": {"cell": {"a": 2.779, "c": 27.6}, "sites": [["Ru", "3a", 0, 0, 0], ["Pt", "6c", 0, 0, 0.2551], ["Au", "3b", 0, 0, 0.5]], "relaxed_in": "r²SCAN", "starting_structure": "a calculated one from the Alexandria database"}, "ground_state": {"method": "r²SCAN", "program": "dft", "energy_above_hull_meV_per_atom": 81, "magnetic_order": "none"}, "notes_on_the_results": {"notes": ["By Löwdin's projections, Ru's d orbitals hold 7.18 electrons, and dxy + dx²−y² − (dxz + dyz)/2 − dz² is +0.11, with z along the axis of Vzz. These counts move charge from anions to cations, so they compare only between sites with like neighbours, and to about 0.03 electron. A positive imbalance makes Vzz more positive, but uneven p orbitals, which aren't counted, often outweigh it."]}, "run_times": {"this_property": ["r²SCAN single point with electric field gradients (4 atoms, 16,000 k-points): 15 s on 16 vCPUs (AMD EPYC).", "r²SCAN single point with electric field gradients (4 atoms, 6,912 k-points): 32 s on 4 vCPUs (AMD EPYC).", "r²SCAN single point (4 atoms, 3,456 k-points): 13 s on 4 vCPUs (AMD EPYC).", "Together these used 7.0 vCPU-minutes."]}}